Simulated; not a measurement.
{"formula": "Y3Pd4Zn2", "space_group": "C2/m", "property": "relaxed structure and formation energy", "method": {"name": "r²SCAN", "program": "dft", "known_error": "On alloys and other crystals with few anions or none in our tests, it missed measured formation enthalpies by 0.05 eV per atom and volumes by 1.5% on average. Its competing phases and elements may have used any of our builds. Put on one zero, their energies agreed within 0.13 meV per atom in nine of ten, but about one magnetic run in fifty ended in another state."}, "notes": ["A learned potential took the relaxation's first steps, and DFT finished it. No distortion of lower symmetry was looked for, except any that an order of spins or orbitals brings, so the crystal may be unstable against one.", "The hull is built from a list of measured and predicted phases of these elements, in the same method. Most of those were relaxed by a learned potential and then loosely by DFT, which in a few left the potential's cell as it was.", "In our tests the cohesive energies of 22 transition metals missed by 0.4 eV per atom on average, and a compound carries its elements' errors in proportion.", "The states at the Fermi level are averaged over about 0.1 eV.", "A label such as Y1 counts that element's sites, in the structure's order.", "The formation energy is relative to hcp Y (ferromagnetic in r²SCAN, unlike the real metal; the moments lower that metal by about 40 meV per Y atom), fcc Pd (ferromagnetic in r²SCAN, unlike the real metal; the moments lower that metal by about 10 meV per Pd atom) and hcp Zn.", "Our list of phases has no other structure of this formula, so none was compared."], "values": {"formation_energy_eV_per_atom": -0.781, "energy_above_hull_meV_per_atom": 46, "cohesive_energy_eV_per_atom": 4.3, "band_gap_eV": 0.0, "states_at_fermi_level_per_eV_per_atom": 0.56, "unenhanced_sommerfeld_coefficient_mJ_per_K2_per_mol_of_atoms": 1.32, "density_g_per_cm3": 7.64, "volume_Å3_per_atom": 19.87, "magnetic_order": "none", "dimensions_of_bonding": 3, "is_polar": false, "nearest_neighbours_Å": {"Pd–Zn": 2.51, "Y–Pd": 2.91}, "neighbours": {"Y1": "8 Pd (4 at 3.00, 2 at 3.28 and 2 at 3.38 Å), 4 Zn at 3.36 Å and 2 Y at 3.64 Å", "Y2": "8 Pd (7 at 2.91 to 3.07 and 1 at 3.45 Å), 4 Zn (2 at 3.09, 1 at 3.16 and 1 at 3.23 Å) and 2 Y at 3.42 and 3.64 Å", "Pd1": "3 Zn (2 at 2.51 and 1 at 2.72 Å), 1 Pd at 2.77 Å and 6 Y at 3.06 to 3.45 Å", "Pd2": "1 Zn at 2.52 Å, 2 Pd at 2.72 Å and 6 Y (5 at 2.91 to 3.00 and 1 at 3.38 Å)", "Zn": "4 Pd (2 at 2.51, 1 at 2.52 and 1 at 2.72 Å) and 6 Y at 3.09 to 3.36 Å"}, "shortest_distances_of_other_pairs_Å": {"Zn–Zn": 3.51}, "lowest_mixture_of_other_formulas": [{"formula": "Y3Pd5Zn", "space_group": "Cmcm", "share_of_atoms": 0.5, "formation_energy_eV_per_atom": -0.884, "structure_is_by_analogy": true}, {"formula": "YPdZn", "space_group": "Pnma", "share_of_atoms": 0.5, "formation_energy_eV_per_atom": -0.771, "structure_is_from": "the Materials Project"}], "energy_above_that_mixture_meV_per_atom": 46}, "structure": {"cell": {"a": 10.754, "b": 4.27, "c": 8.593, "beta": 114.99}, "sites": [["Y", "2a", 0, 0, 0], ["Y", "4i", 0.359, 0, 0.3069], ["Pd", "4i", 0.0837, 0, 0.4143], ["Pd", "4i", 0.2865, 0, 0.9306], ["Zn", "4i", 0.3409, 0, 0.673]], "relaxed_in": "r²SCAN", "before_relaxation": {"source": "a calculated one from the Alexandria database", "space_group": "C2/m", "cell": {"a": 10.868, "b": 4.296, "c": 8.679, "beta": 115.54}, "sites": [["Y", "2a", 0, 0, 0], ["Y", "4i", 0.3584, 0, 0.3072], ["Pd", "4i", 0.0811, 0, 0.4128], ["Pd", "4i", 0.2877, 0, 0.9321], ["Zn", "4i", 0.3413, 0, 0.6743]]}}, "notes_on_the_results": {"notes": ["No lower state came from starting with parallel or opposed spins."]}, "run_times": {"relaxation_and_ground_state": ["The learned potential PET-MAD, first guess at the structure, which DFT may not use (9 atoms): 10 s on 4 vCPUs (Intel Xeon).", "r²SCAN single point, 4 runs (9 atoms): from 11 s (192 k-points, light settings) to 16 s (72 k-points, spin-polarised) on 4 vCPUs (AMD EPYC), summing to 53 s.", "r²SCAN single point, 9 runs: from 7 s (9 atoms, 192 k-points, spin-polarised, light settings) to 17 s (18 atoms, 120 k-points, spin-polarised, light settings) on 16 vCPUs (AMD EPYC), summing to 1.7 min.", "r²SCAN relaxation, 2 runs (9 atoms): 15 s (240 k-points, 6 steps) and 19 s (525 k-points, 5 steps) on 16 vCPUs (AMD EPYC).", "r²SCAN single point with band energies (9 atoms, 240 k-points, bands at 346 k-points): 22 s on 16 vCPUs (AMD EPYC).", "Together these used 46 vCPU-minutes."]}}